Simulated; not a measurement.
{"formula": "Y3MnC3", "space_group": "Cmcm", "property": "magnetic ground state among collinear orders", "method": {"name": "r²SCAN", "program": "dft", "known_error": "On metals of V to Ni other than oxides and halides in our tests, it told rightly whether a magnet has a net moment or is an antiferromagnet in 82 of 96, made strong magnets' net moments 14% too large on average, and gave moments to 13 of 22 that have no magnetic order. Its competing phases and elements may have used any of our builds. Put on one zero, their energies agreed within 0.13 meV per atom in nine of ten, but about one magnetic run in fifty ended in another state."}, "notes": ["The moments are spins alone, and a site's is that within a sphere whose radius is about 0.4 of its atom's shortest bond.", "A label such as Y2 counts that element's sites, in the structure's order.", "Plain r²SCAN's moments in the antiferromagnetic metals that we tested were about right where the measured ones are large, but 1 to 2 μB too high where those are about 2 μB or less. Plain r²SCAN also gives moments, small or large, to many metals that have no magnetic order."], "caution": "Some of these results are doubtful; see the notes after them.", "structure": {"cell": {"a": 8.469, "b": 10.344, "c": 5.102}, "sites": [["Y", "4c", 0, 0.1077, 0.25], ["Y", "8g", 0.2104, 0.3802, 0.25], ["Mn", "4c", 0, 0.6969, 0.25], ["C", "4c", 0, 0.8743, 0.25], ["C", "8g", 0.1945, 0.6272, 0.25]], "relaxed_in": "r²SCAN", "starting_structure": "a calculated one from the Alexandria database"}, "values": {"magnetic_order": "antiferromagnetic", "kind_of_order_is_decided_in_this_method": true, "net_moment_μB_per_formula_unit": 0.0, "site_moments_μB": {"Y2": [0.04, -0.04], "Mn": [0.88, -0.88], "C1": [0.04, -0.04], "C2": [0.08, -0.08]}, "list_of_orders": [{"order": "the ground state's order (spins opposed in none of the Mn–Mn pairs at 4.81 Å, half at 5.06 Å and none at 5.09 Å)", "energy_meV_per_magnetic_atom": -40}, {"order": "spins opposed in all of the Mn–Mn pairs at 4.81 Å, all at 5.06 Å and none at 5.09 Å", "energy_meV_per_magnetic_atom": -35}, {"order": "spins opposed in none of the Mn–Mn pairs at 4.81 Å, all at 5.06 Å and none at 5.09 Å", "energy_meV_per_magnetic_atom": -22}, {"order": "spins opposed in all of the Mn–Mn pairs at 4.81 Å, none at 5.06 Å and none at 5.09 Å", "energy_meV_per_magnetic_atom": -16.8}, {"order": "parallel spins", "energy_meV_per_magnetic_atom": 0}]}, "ground_state": {"method": "r²SCAN", "program": "dft", "energy_above_hull_meV_per_atom": 22}, "notes_on_the_results": {"notes": ["By their coarse meshes of k-points, the list's energies can be several meV off.", "Spins are parallel out to 4.81 Å, and opposed in half of the Mn–Mn pairs at 5.06 Å and in none at 5.10 Å. The spins form (110) layers 2.6 to 4.0 Å apart, two up and two down.", "This is the lowest state found from 15 collinear starts. The list's distances and energies, per Mn, are from rougher runs with fewer k-points, on the structure relaxed from parallel spins. With the two compared states relaxed and with the full k-points, this state lies 38 meV per Mn below parallel spins. The list leaves out further states, from −8.9 up."]}}